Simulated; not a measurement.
{"material": "amorphous SiO₂/largely crystalline HfO₂ with an oxide layer of 50% Dy and 50% W", "family": "dipole layers between amorphous silica and largely crystalline hafnia", "design": {"dopant": "Dy", "codopant": "W", "share": 50}, "added_cations_1e14_per_cm2": {"Dy": 3.63, "W": 3.63}, "method": "Learned potentials made this structure. NEP89 quenched the two films, and PET-MAD relaxed them, and then, with every mass set to 25 u, melted the middle of the stack at 5000 K, held it at 3200 K for 4.5 ps, cooled it to 1400 K in 9 ps and then to 100 K, and relaxed it. r²SCAN in our DFT code at 500 eV (PAW, Γ point, dipole correction) then relaxed it for up to 12 steps, towards 0.12 eV/Å. Atoms tagged 0 stayed where the potentials put them, and those tagged 2 moved as one body. The undoped stacks' and crystalline oxides' values were calculated beforehand in our DFT code, with the same PAW files. A threshold shift is the vacuum step of a blank, which is the same stack with a layer of HfO₂, less this stack's. The learned potential is poor for open 4f shells, so it melted Y in place of Dy, and only the DFT relaxation tells the two apart. There Dy is trivalent, with its 4f electrons held in the core, so their levels are left out of the gap.", "check_against_measurements": "This method missed its check: for six elements, differences between mean shifts were 0.32 V off, where 0.25 was allowed and predicting no change gives 0.44. That supports a large change's direction, and not its size. The other quantities are unchecked. Measured with Dy alone, in other stacks: about −0.25 V from a 1 nm cap, of which an unknown share reached the interface (Van Elshocht et al., Journal of Vacuum Science and Technology B 27, 209, 2009). No measured shift was compared for W.", "limits": "There is no silicon channel, gate metal or fixed charge, and the layer was put at the interface by hand. The potentials have no explicit long-range electrostatics. PET-MAD's energies favour large dipoles more than r²SCAN's do, so it probably exaggerates differences between layers. The slab's free faces can set its gap. The melt's height is fixed by an assumed volume for each oxide, which the added thickness mostly repeats.", "note": "This is one small glass. Its step scatters from glass to glass by 0.6 to 1.2 V, depending on the layer, so only the mean of many is a prediction. A state's shares are as our DFT code divides it among the atoms, and another division would give other shares.", "caution": "Some of these results are doubtful; see the notes after them.", "zero_of_the_shifts": "The blank only adds HfO₂ to HfO₂, which should shift nothing, yet its vacuum step lies 0.26 ± 0.05 V from that of the stack with no layer, for an unknown cause. So the zero of these shifts is unsure by about that much, and those from the blank were mostly more negative than the measured ones.", "threshold_shift_of_all_cells_V": {"mean": -0.297, "standard_error": 0.073, "cells": 128, "mean_from_the_stack_with_no_layer": -0.032}, "r2SCAN": {"vacuum_step_hafnia_less_silica_eV": -0.577, "slab_gap_eV": 3.131, "highest_filled_state_shares": {"O": 0.95, "Si": 0.0, "Hf": 0.04, "W": 0.0, "Dy": 0.0}, "lowest_empty_state_shares": {"O": 0.42, "Si": 0.01, "Hf": 0.03, "W": 0.52, "Dy": 0.02}, "threshold_shift_V": -1.214, "largest_force_left_eV_per_angstrom": 0.118, "dopants": {"Dy": {"effective_coordination_number": 5.93, "oxygen_bond_angstrom": 2.27, "share_of_its_oxygens_on_Si": 0.0, "share_of_its_oxygens_on_Hf": 0.83}, "W": {"effective_coordination_number": 4.22, "oxygen_bond_angstrom": 1.808, "share_of_its_oxygens_on_Si": 0.06, "share_of_its_oxygens_on_Hf": 0.61}}, "Si_O_Si_bridges": 47, "oxygens_on_one_Si": 2, "O_O_bonds": 0}, "structure_from_the_learned_potentials": {"cell_angstrom": [10.5, 10.5, 30.0], "elements": "O O Si O Si O Si O O O O Si O Si O O Si O O O O O O Si O O O O Si O O O Si Si Si O O Si O O Si O Si O O Si Si O O Si O Si Si O Si Si O O O O O O O O O O O Si O O Si Si Hf O O Hf O Hf Hf O O O O O O Hf O Hf O O O O O Hf Hf O Hf Hf O O Hf Hf O O Hf Hf Hf O O Hf O Hf O O O O O O Hf Hf O O O Hf O Hf O O O O O O O O O O O O Hf O O O Hf Hf W O W W O O W O Dy O O O O O O O O Dy O Dy O O O O Dy O", "tags": "11100011000100101010111111001111011110100100110001010000101110011011010122222211221222221121222212211121121121211122221212121121112111112112112111111111111111111111111111", "positions_angstrom": [[7.047, 2.692, 10.38], [3.366, 5.645, 9.911], [0.064, 5.616, 11.676], [10.055, 2.446, 8.988], [4.059, 4.326, 6.037], [10.076, 6.903, 7.829], [2.485, 6.702, 10.725], [8.075, 1.346, 12.415], [9.13, 8.247, 5.951], [6.52, 6.773, 7.792], [8.006, 0.011, 5.883], [4.415, 8.844, 10.62], [5.602, 4.932, 5.972], [1.937, 6.441, 5.73], [1.373, 7.399, 9.758], [5.473, 0.71, 6.62], [6.4, 5.334, 12.183], [7.048, 4.171, 8.024], [1.377, 8.573, 17.133], [9.766, 10.467, 7.736], [8.959, 0.352, 10.164], [5.614, 8.034, 9.957], [3.666, 9.538, 9.349], [3.088, 0.551, 9.338], [4.799, 3.546, 9.387], [9.705, 6.948, 11.673], [3.003, 5.303, 5.192], [2.064, 6.485, 7.355], [8.985, 0.152, 11.755], [7.183, 3.936, 12.657], [2.009, 3.485, 9.344], [5.051, 5.377, 13.076], [3.913, 1.186, 6.464], [8.271, 7.67, 11.465], [6.362, 3.905, 9.522], [4.844, 9.92, 11.765], [1.632, 5.966, 11.885], [9.46, 9.825, 6.246], [6.367, 5.188, 10.537], [7.665, 1.368, 8.077], [1.809, 9.397, 5.987], [8.064, 7.748, 9.843], [6.841, 5.403, 6.969], [6.835, 9.361, 7.996], [8.372, 9.179, 12.077], [0.54, 3.261, 9.985], [6.793, 7.977, 8.851], [0.389, 10.054, 5.462], [3.007, 0.001, 5.754], [4.299, 0.96, 11.837], [3.948, 2.685, 5.745], [3.403, 4.272, 9.07], [1.074, 7.456, 8.19], [0.328, 6.162, 5.425], [9.141, 1.09, 8.752], [9.542, 6.713, 6.303], [5.879, 2.694, 15.786], [3.537, 4.511, 7.518], [4.073, 1.391, 10.303], [5.459, 1.902, 12.457], [10.336, 4.682, 10.376], [3.166, 1.264, 7.909], [1.465, 8.93, 7.55], [0.793, 2.546, 11.427], [3.423, 7.82, 11.372], [2.218, 7.992, 5.225], [0.053, 0.234, 12.234], [6.951, 2.457, 12.004], [8.254, 5.712, 6.189], [1.637, 0.504, 10.086], [6.946, 0.243, 7.126], [1.336, 1.02, 11.619], [9.861, 8.78, 24.371], [2.857, 2.283, 22.802], [8.106, 4.687, 24.798], [8.11, 0.873, 23.283], [9.855, 2.285, 22.799], [4.608, 0.873, 23.286], [4.251, 5.314, 14.975], [7.851, 1.217, 17.694], [2.858, 7.531, 22.786], [1.109, 9.925, 24.803], [4.131, 4.628, 16.909], [8.112, 9.929, 24.804], [9.859, 5.004, 22.983], [6.36, 8.782, 24.375], [6.358, 10.258, 22.994], [1.111, 6.119, 23.266], [4.252, 6.291, 20.967], [9.226, 3.544, 19.462], [4.606, 9.928, 24.809], [10.155, 6.193, 18.87], [9.864, 7.531, 22.783], [2.86, 3.536, 24.384], [6.358, 3.54, 24.379], [8.107, 2.243, 24.755], [2.707, 2.314, 20.733], [9.857, 3.537, 24.381], [9.86, 10.258, 22.987], [4.495, 9.01, 20.928], [3.478, 8.004, 17.102], [8.044, 5.158, 19.163], [4.61, 2.241, 24.759], [3.314, 3.846, 19.486], [4.557, 0.037, 19.487], [1.109, 0.872, 23.282], [9.972, 2.244, 20.771], [1.168, 6.367, 21.079], [1.109, 7.483, 24.742], [9.922, 7.591, 20.586], [1.109, 4.681, 24.799], [1.313, 5.02, 19.332], [0.082, 5.779, 15.708], [8.146, 8.081, 15.77], [6.359, 5.004, 22.978], [8.112, 7.489, 24.737], [6.354, 2.284, 22.799], [2.861, 5.001, 22.985], [2.888, 7.768, 20.646], [8.11, 6.122, 23.264], [2.35, 4.421, 14.528], [4.61, 4.686, 24.8], [8.536, 6.134, 20.971], [2.859, 8.78, 24.374], [1.144, 1.093, 21.216], [8.291, 10.354, 19.446], [1.105, 2.238, 24.756], [2.73, 6.484, 18.808], [8.321, 8.842, 20.796], [7.8, 6.807, 17.936], [6.361, 7.534, 22.785], [3.367, 6.941, 15.437], [1.07, 3.624, 20.763], [8.281, 1.087, 21.032], [9.708, 8.985, 18.673], [6.179, 6.003, 15.517], [4.613, 7.488, 24.737], [1.089, 8.877, 20.45], [4.66, 5.356, 19.051], [2.859, 10.256, 22.99], [5.165, 1.631, 18.156], [4.41, 1.219, 21.063], [4.61, 6.12, 23.264], [1.14, 9.979, 18.737], [1.966, 0.122, 15.664], [7.226, 6.752, 12.321], [0.571, 4.475, 14.64], [6.658, 7.392, 16.501], [3.143, 9.12, 18.906], [5.474, 8.669, 16.204], [6.639, 2.595, 17.342], [8.122, 3.774, 17.097], [9.912, 7.513, 17.023], [6.214, 3.956, 18.584], [1.194, 3.712, 17.78], [1.481, 9.72, 14.292], [2.618, 1.126, 18.991], [2.584, 1.763, 15.35], [3.451, 9.979, 16.459], [6.391, 9.746, 19.165], [0.614, 0.566, 16.852], [3.225, 2.724, 17.339], [2.759, 1.004, 12.453], [6.333, 7.868, 20.608], [10.419, 2.969, 15.227], [5.163, 7.078, 18.008], [10.228, 4.758, 13.044], [10.139, 0.979, 19.148], [9.876, 2.475, 17.422], [6.369, 5.772, 20.01]]}, "structure_after_r2SCAN": {"cell_angstrom": [10.5, 10.5, 30.0], "elements": "O O Si O Si O Si O O O O Si O Si O O Si O O O O O O Si O O O O Si O O O Si Si Si O O Si O O Si O Si O O Si Si O O Si O Si Si O Si Si O O O O O O O O O O O Si O O Si Si Hf O O Hf O Hf Hf O O O O O O Hf O Hf O O O O O Hf Hf O Hf Hf O O Hf Hf O O Hf Hf Hf O O Hf O Hf O O O O O O Hf Hf O O O Hf O Hf O O O O O O O O O O O O Hf O O O Hf Hf W O W W O O W O Dy O O O O O O O O Dy O Dy O O O O Dy O", "tags": "11100011000100101010111111001111011110100100110001010000101110011011010122222211221222221121222212211121121121211122221212121121112111112112112111111111111111111111111111", "positions_angstrom": [[7.042, 2.653, 10.362], [3.392, 5.69, 9.877], [0.103, 5.596, 11.693], [10.055, 2.446, 8.988], [4.059, 4.326, 6.037], [10.076, 6.903, 7.829], [2.503, 6.722, 10.714], [8.091, 1.314, 12.405], [9.13, 8.247, 5.951], [6.52, 6.773, 7.792], [8.006, 0.011, 5.883], [4.432, 8.85, 10.621], [5.602, 4.932, 5.972], [1.937, 6.441, 5.73], [1.381, 7.411, 9.753], [5.473, 0.71, 6.62], [6.499, 5.305, 12.131], [7.048, 4.171, 8.024], [1.748, 8.42, 17.048], [9.766, 10.467, 7.736], [8.978, 0.345, 10.158], [5.624, 8.027, 9.965], [3.698, 9.544, 9.34], [3.106, 0.549, 9.336], [4.803, 3.567, 9.406], [9.753, 6.934, 11.658], [3.003, 5.303, 5.192], [2.064, 6.485, 7.355], [9.012, 0.132, 11.75], [7.281, 3.913, 12.615], [2.015, 3.511, 9.355], [5.128, 5.301, 12.968], [3.913, 1.186, 6.464], [8.32, 7.656, 11.442], [6.379, 3.884, 9.513], [4.869, 9.94, 11.746], [1.674, 5.947, 11.86], [9.46, 9.825, 6.246], [6.461, 5.179, 10.493], [7.665, 1.368, 8.077], [1.809, 9.397, 5.987], [8.081, 7.751, 9.825], [6.841, 5.403, 6.969], [6.835, 9.361, 7.996], [8.411, 9.158, 12.063], [0.545, 3.26, 9.987], [6.793, 7.977, 8.851], [0.389, 10.054, 5.462], [3.007, 0.001, 5.754], [4.321, 0.976, 11.829], [3.948, 2.685, 5.745], [3.411, 4.294, 9.076], [1.074, 7.456, 8.19], [0.328, 6.162, 5.425], [9.141, 1.09, 8.752], [9.542, 6.713, 6.303], [6.356, 2.415, 15.665], [3.537, 4.511, 7.518], [4.087, 1.4, 10.293], [5.478, 1.921, 12.45], [10.335, 4.67, 10.393], [3.166, 1.264, 7.909], [1.465, 8.93, 7.55], [0.802, 2.527, 11.419], [3.427, 7.843, 11.374], [2.218, 7.992, 5.225], [0.078, 0.214, 12.231], [6.985, 2.435, 11.991], [8.254, 5.712, 6.189], [1.652, 0.496, 10.074], [6.946, 0.243, 7.126], [1.352, 1.005, 11.608], [10.297, 8.526, 24.27], [3.294, 2.029, 22.701], [8.543, 4.432, 24.696], [8.546, 0.618, 23.181], [10.292, 2.031, 22.698], [5.045, 0.618, 23.184], [4.49, 5.168, 14.902], [8.245, 1.008, 17.642], [3.294, 7.276, 22.684], [1.546, 9.67, 24.702], [4.507, 4.373, 16.766], [8.549, 9.675, 24.702], [10.296, 4.749, 22.882], [6.796, 8.527, 24.274], [6.794, 10.003, 22.892], [1.547, 5.864, 23.164], [4.674, 6.052, 20.855], [9.658, 3.353, 19.378], [5.042, 9.674, 24.707], [10.557, 6.005, 18.758], [10.301, 7.277, 22.682], [3.296, 3.282, 24.282], [6.795, 3.285, 24.277], [8.543, 1.989, 24.653], [3.13, 2.095, 20.635], [10.294, 3.283, 24.28], [10.297, 10.003, 22.886], [4.904, 8.779, 20.823], [3.854, 7.853, 17.016], [8.432, 4.935, 19.014], [5.047, 1.987, 24.658], [3.715, 3.628, 19.372], [4.976, -0.182, 19.389], [1.546, 0.617, 23.18], [10.399, 2.04, 20.683], [1.586, 6.121, 20.98], [1.545, 7.228, 24.64], [10.325, 7.348, 20.5], [1.546, 4.426, 24.698], [1.707, 4.801, 19.234], [0.44, 5.572, 15.735], [8.488, 7.936, 15.673], [6.796, 4.75, 22.876], [8.548, 7.234, 24.635], [6.791, 2.029, 22.697], [3.297, 4.747, 22.884], [3.307, 7.531, 20.551], [8.546, 5.867, 23.162], [2.603, 4.269, 14.383], [5.047, 4.431, 24.698], [8.942, 5.897, 20.864], [3.295, 8.525, 24.272], [1.573, 0.862, 21.104], [8.705, 10.143, 19.39], [1.541, 1.984, 24.654], [3.122, 6.27, 18.711], [8.745, 8.624, 20.725], [8.18, 6.572, 17.764], [6.797, 7.28, 22.683], [3.602, 6.767, 15.391], [1.5, 3.399, 20.669], [8.708, 0.874, 20.956], [10.1, 8.786, 18.601], [6.454, 5.894, 15.333], [5.049, 7.233, 24.635], [1.504, 8.631, 20.35], [5.068, 5.138, 18.936], [3.295, 10.001, 22.888], [5.538, 1.405, 18.036], [4.836, 0.993, 20.951], [5.046, 5.866, 23.163], [1.532, 9.781, 18.687], [2.234, -0.094, 15.572], [7.284, 6.733, 12.296], [0.829, 4.331, 14.561], [6.996, 7.222, 16.381], [3.549, 8.917, 18.809], [5.831, 8.539, 16.171], [7.028, 2.361, 17.255], [8.495, 3.582, 17.043], [10.262, 7.364, 16.93], [6.589, 3.705, 18.526], [1.589, 3.484, 17.69], [1.708, 9.561, 14.173], [3.011, 0.917, 18.888], [2.838, 1.56, 15.275], [3.774, 9.788, 16.289], [6.811, 9.528, 19.084], [0.906, 0.346, 16.78], [3.576, 2.482, 17.242], [2.778, 1.017, 12.431], [6.756, 7.656, 20.533], [10.717, 2.806, 15.14], [5.537, 6.84, 17.853], [10.326, 4.74, 13.07], [10.544, 0.782, 19.069], [10.261, 2.28, 17.352], [6.784, 5.604, 19.845]]}, "notes_on_the_results": {"known_limit": "Where our DFT code holds a lanthanide's 4f shell in the core, it uses pslibrary's PAW files with an added f projector. That projector was set by agreement with VASP, so a repeat in VASP isn't wholly independent. "}, "run_times": ["melt and quench of 2 cells with the learned potential PET-MAD, 64 runs (170 atoms): 2,054 to 5,430 s each on 4 vCPUs (AMD EPYC, Intel Xeon).", "r²SCAN relaxation in our DFT code, 128 runs (170 atoms): 115 to 960 s each on 16 vCPUs (AMD EPYC, Intel Xeon).", "HSE06 single point in our DFT code, 4 runs (170 atoms): 704 to 1,156 s each on 16 vCPUs (AMD EPYC, Intel Xeon)."]}